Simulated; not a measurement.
{"formula": "Rb3LaPu2Se6", "space_group": "C2/m", "property": "band gap", "method": {"name": "HSE06, without phonons or spin–orbit coupling", "program": "dft", "known_error": "We have no test on such magnets, and in our tests on four magnetic dioxides of actinides HSE06 missed the measured gap by 0.3 eV on average."}, "notes": ["The least direct gap is taken within one spin.", "HSE06 with spin–orbit coupling isn't set up here for magnets.", "Spin–orbit coupling, which is left out, splits a partly filled f shell, and may change this gap markedly.", "Coordinates of k are in the reciprocal axes of the conventional cell.", "The remaining notes are on the crystal's structure and ground state.", "A partly filled 5f shell has several states in r²SCAN, and a calculation can end in one that is up to 0.1 eV per atom above the lowest, with another gap and another ranking of the magnetic orders.", "r²SCAN puts the filled 5f levels of plutonium too high and the empty ones too low, so the real gap may be much wider than r²SCAN's.", "r²SCAN+rVV10 can choose the wrong magnetic order, or give one to a crystal that really has none."], "caution": "The crystal's structure or ground state is in some doubt; see the notes after the results.", "values": {"band_gap_eV": 2.05, "gap_type": "indirect", "valence_top_at": "Γ", "conduction_bottom_at": "zone-boundary point k = (0, 1, 0)", "least_direct_gap_eV": 2.29, "least_direct_gap_at": "Γ", "band_gap_with_spin_orbit_eV": null}, "structure": {"cell": {"a": 7.585, "b": 13.046, "c": 8.255, "beta": 107.8}, "sites": [["Rb", "2a", 0, 0, 0], ["Rb", "4g", 0, 0.3349, 0], ["La", "2d", 0, 0.5, 0.5], ["Pu", "4h", 0, 0.1668, 0.5], ["Se", "4i", 0.2272, 0, 0.7005], ["Se", "8j", 0.2368, 0.3299, 0.7014]], "relaxed_in": "r²SCAN+rVV10", "starting_structure": "a calculated one from the Alexandria database"}, "ground_state": {"method": "r²SCAN+rVV10", "program": "dft", "energy_above_hull_meV_per_atom": 0, "band_gap_eV": 0.69, "band_gap_with_spin_orbit_eV": 0.71, "magnetic_order": "ferromagnetic", "kind_of_order_is_decided_in_this_method": false}, "notes_on_the_results": {"notes": ["Both edges belong to the majority spin.", "The remaining notes are on the crystal's structure and ground state.", "The ground state's moments on plutonium are the spins alone, without the orbital moments that spin–orbit coupling brings. The real moments on plutonium, and their order, may be quite different, or they may vanish.", "The magnetic order is undecided, since the lowest states are too close to rank with confidence.", "The gap depends on the order: in r²SCAN+rVV10 and on the same k-points, another state, with opposed spins and no net moment, has a gap that is 0.25 eV wider."]}, "run_times": {"this_property": ["HSE06 single point with band energies, 2 runs (12 atoms, 3×3×3 k-mesh, bands at 6 k-points, spin-polarised): 11 to 19 min each on 16 vCPUs (Intel Xeon).", "PBEsol+U single point, 2 runs (12 atoms, 8 k-points, spin-polarised): 16 to 58 s each on 4 vCPUs (Intel Xeon).", "PBEsol+U search for the lowest filling of the orbitals (12 atoms, 8 k-points, spin-polarised, light settings): 2.6 min on 4 vCPUs (Intel Xeon).", "Together these used 8.2 vCPU-hours."]}}